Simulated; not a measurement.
{"formula": "MgCu8Ga3", "space_group": "P3m1", "property": "Bader charges", "method": {"name": "r²SCAN, with Bader's analysis of the density", "program": "our DFT code", "known_error": "In our tests on over 100 crystals, our DFT code's and VASP's mean charges of an element differed by 0.01 e in the median, and by about 0.3 e at most, in perchlorates, where our DFT code's match a calculation with all the electrons."}, "notes": ["Sites are numbered by element in the order of the structure's list, and are given only where an element's atoms differ by 0.05 e or more.", "A Bader charge is not an oxidation state: in a salt it's usually smaller, and in an alloy it also counts how the atoms share the space.", "Our own script averages the atoms' charges, and gives any maximum of the density on a bond between two like atoms of a non-metal or metalloid to those atoms.", "Electrons between the atoms, as in an electride, count as an atom's unless the density has a maximum there."], "structure": {"cell": {"a": 4.898, "c": 7.62}, "sites": [["Mg", "1a", 0, 0, 0], ["Cu", "1b", "1/3", "2/3", 0.0655], ["Cu", "1b", "1/3", "2/3", 0.5654], ["Cu", "3d", 0.1626, 0.8374, 0.3177], ["Cu", "3d", 0.5039, 0.4961, 0.812], ["Ga", "1a", 0, 0, 0.6208], ["Ga", "1c", "2/3", "1/3", 0.1232], ["Ga", "1c", "2/3", "1/3", 0.5036]], "relaxed_in": "r²SCAN", "starting_structure": "a calculated one from the Alexandria database"}, "values": {"mean_charges_e": {"Mg": 1.62, "Cu": -0.26, "Ga": 0.15}, "charges_of_unlike_sites_e": {"Cu1": -0.34, "Cu2": -0.14, "Cu3": -0.24, "Cu4": -0.29, "Ga1": 0.14, "Ga2": 0.04, "Ga3": 0.29}, "mean_basin_volumes_Å3": {"Mg": 5.6, "Cu": 13.2, "Ga": 15.7}}, "ground_state": {"method": "r²SCAN", "program": "our DFT code", "energy_above_hull_meV_per_atom": 118, "magnetic_order": "none"}, "run_times": {"this_property": ["Our DFT code, r²SCAN single point with Bader charges (12 atoms, 700 k-points): 2.2 min on 4 vCPUs (Intel Xeon)."]}}